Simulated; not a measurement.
{"formula": "B0.967Pd0.033N", "space_group": "P6_3/mmc", "property": "random alloy", "of": {"alloy": "B1-xPdxN", "x": 0.033}, "method": {"name": "r²SCAN+rVV10 on a special quasirandom cell of 60 atoms, at 0 K and without the entropy of mixing; the gap is HSE06's without spin–orbit coupling, from that cell's highest filled level to its lowest empty one", "program": "The DFT code, and icet 4.0 for the arrangement", "known_error": "We have no test on such magnets, and in our tests on 44 magnetic insulators of 3d metals HSE06 missed the measured gap by 0.7 eV on average."}, "notes": ["The gap is that of one small arrangement, whose outermost levels may lie on a few atoms, so it can differ in a larger cell.", "In our tests two codes' mixing energies differed by up to 1.3 meV per atom, which here would be 0.08 eV in the interaction parameter.", "Without a U, r²SCAN's gap in a compound with moments on an open d shell can be several times too narrow, or missing.", "The cell holds a single Pd atom, so it shows an isolated impurity and no clusters.", "The distances are means over each shared site's 3 nearest atoms in the structure that is given, and leave out any bond that the cell has formed since."], "caution": "Some of these results are doubtful; see the notes after them.", "structure": {"cell": {"a": 2.509, "c": 6.819}, "sites": [[{"B": 0.967, "Pd": 0.033}, "2c", "1/3", "2/3", 0.25], ["N", "2d", "1/3", "2/3", 0.75]], "relaxed_in": "r²SCAN+rVV10", "starting_structure": "one between the relaxed BN and PdN, both begun in the structure of BN, which is a measured one from the Crystallography Open Database"}, "values": {"band_gap_eV": 2.04, "mixing_energy_meV_per_atom": 53.6, "interaction_parameter_eV_per_shared_site": 3.325, "formation_energy_eV_per_atom": -1.271, "net_spin_moment_μB_per_atom": 0.02, "mean_sizes_of_spin_moments_in_atomic_spheres_μB": {"Pd": 0.29}, "density_g_per_cm3": 2.55, "volume_Å3_per_atom": 9.12, "volume_above_vegards_law_percent": 3.2, "mean_lengths_of_the_given_structures_bonds_Å": {"B–N": 1.45, "Pd–N": 1.99}}, "ground_state": {"method": "r²SCAN+rVV10", "program": "dft", "energy_above_hull_meV_per_atom": 92}, "notes_on_the_results": {"notes": ["The cell didn't keep the structure that is given, since its atoms moved up to 1.3 Å from their sites, the atoms of one kind of site moved 0.32 Å together and it was strained by 11%, so its values are those of a distorted form.", "PdN keeps this space group, but differs much from BN in its atoms' places or its cell's shape, and the mixing energy and Vegard's law are taken from that form.", "By a learned potential, BN would distort in this structure and gain 4 meV per atom. Its energy and volume leave that out, while the alloy's cell was free to distort, so the mixing energy may be too low, and the departure from Vegard's law may be the distortion's.", "By a learned potential, PdN would distort in this structure and gain 201 meV per atom. Its energy and volume leave that out, while the alloy's cell was free to distort, so the mixing energy may be too low, and the departure from Vegard's law may be the distortion's.", "Among measured and predicted phases the hull is of BN (P6_3/mmc), solid N2 (P4_2/mnm) and Pd, and lies 38 meV per atom below those end members.", "Neither end member was found to have moments, and the cell was started with parallel spins on Pd. Another cell, which was started without spin, gave a mixing energy of 58.0 meV per atom, at x = 0.0333. No other start was tried, so a lower state may exist.", "The structure is the supercell's average, in BN's symmetry, and the atoms lie up to 1.34 Å from its sites. A learned potential took the relaxation's first steps, and DFT finished it.", "The formation energy is relative to α-rhombohedral B, fcc Pd (ferromagnetic in r²SCAN+rVV10, unlike the real metal; the moments lower that metal by about 10 meV per Pd atom) and N₂ molecules."]}, "run_times": {"this_property": ["r²SCAN+rVV10 single point (4 atoms, 324 k-points, spin-polarised): 4 s on 4 vCPUs (Intel Xeon).", "r²SCAN+rVV10 relaxation, 3 runs (4 atoms): from 6 s (324 k-points, 2 steps) to 31 s (324 k-points, 10 steps) on 4 vCPUs (Intel Xeon), summing to 43 s.", "r²SCAN+rVV10 single point with band energies, 3 runs (4 atoms, 324 k-points): from 4 s (bands at 38 k-points) to 5 s (bands at 140 k-points) on 4 vCPUs (Intel Xeon), summing to 13 s.", "The learned potential PET-MAD, first guess at the structure, which DFT may not use (4 atoms): 18 s on 4 vCPUs (AMD EPYC).", "r²SCAN+rVV10 single point, 11 runs: from 4 s (4 atoms, 10×10×10 k-mesh, light settings) to 19 s (8 atoms, 450 k-points, spin-polarised, light settings) on 4 vCPUs (Intel Xeon), summing to 2.0 min.", "r²SCAN+rVV10 single point, 5 runs: from 8 s (4 atoms, 5,040 k-points) to 12 min (60 atoms, 336 k-points, spin-polarised) on 16 vCPUs, summing to 14 min.", "r²SCAN+rVV10 relaxation, 6 runs (4 atoms): from 6 s (448 k-points, 4 steps) to 55 s (192 k-points, spin-polarised, 22 steps) on 4 vCPUs (Intel Xeon), summing to 3.2 min.", "r²SCAN+rVV10 relaxation, 3 runs: from 6 s (4 atoms, 5,184 k-points, 5 steps) to 2.9 min (60 atoms, 4×4×4 k-mesh, spin-polarised, 3 steps) on 16 vCPUs, summing to 4.8 min.", "r²SCAN+rVV10 single point with band energies (4 atoms, 1,210 k-points, bands at 333 k-points): 7 s on 4 vCPUs (Intel Xeon).", "r²SCAN+rVV10 single point with band energies, 2 runs (60 atoms, 336 k-points, spin-polarised): 4.7 min (bands at 162 k-points) and 12 min (bands at 24 k-points) on 16 vCPUs.", "The learned potential PET-OMat, relaxations of the shaken end members, with the choice of their supercell (60 atoms): 2.0 min on 4 vCPUs (Intel Xeon).", "icet and the learned potential PET-OMat, search for a special quasirandom structure, and its relaxation to start DFT from (60 atoms): 3.4 min on 4 vCPUs (AMD EPYC).", "r²SCAN+rVV10 relaxation, unconverged, 6 runs (60 atoms, 4×4×4 k-mesh): from 63 s (6 steps) to 7.6 min (spin-polarised, 6 steps) on 16 vCPUs, summing to 19 min.", "HSE06 single point with band energies (60 atoms, 18 k-points, bands at 1 k-point, spin-polarised): 4.4 min on 32 vCPUs (Intel Xeon).", "Together these used 18 vCPU-hours.", "Its runs, timed or not, include those on its pure end members."]}}